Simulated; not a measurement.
{"material": "amorphous SiO₂/largely crystalline HfO₂ with an oxide layer of 50% Ag and 50% Ge", "family": "dipole layers between amorphous silica and largely crystalline hafnia", "design": {"dopant": "Ag", "codopant": "Ge", "share": 50}, "added_cations_1e14_per_cm2": {"Ag": 3.63, "Ge": 3.63}, "method": "Learned potentials made this structure. NEP89 quenched the two films, and PET-MAD relaxed them, and then, with every mass set to 25 u, melted the middle of the stack at 5000 K, held it at 3200 K for 4.5 ps, cooled it to 1400 K in 9 ps and then to 100 K, and relaxed it. r²SCAN at 500 eV (PAW, Γ point, dipole correction) then relaxed it for up to 12 steps, towards 0.12 eV/Å. Atoms tagged 0 stayed where the potentials put them, and those tagged 2 moved as one body. The undoped stacks' and crystalline oxides' values were calculated beforehand in the DFT code, with the same PAW files. A threshold shift is the vacuum step of a blank, which is the same stack with a layer of HfO₂, less this stack's.", "check_against_measurements": "This method missed its check: for six elements, differences between mean shifts were 0.32 V off, where 0.25 was allowed and predicting no change gives 0.44. That supports a large change's direction, and not its size. The other quantities are unchecked. No measured shift was compared for Ag. No measured shift was compared for Ge.", "limits": "There is no silicon channel, gate metal or fixed charge, and the layer was put at the interface by hand. The potentials have no explicit long-range electrostatics. PET-MAD's energies favour large dipoles more than r²SCAN's do, so it probably exaggerates differences between layers. The slab's free faces can set its gap. The melt's height is fixed by an assumed volume for each oxide, which the added thickness mostly repeats.", "note": "This is one small glass. Its step scatters from glass to glass by 0.6 to 1.2 V, depending on the layer, so only the mean of many is a prediction. A state's shares are as the DFT code divides it among the atoms, and another division would give other shares.", "zero_of_the_shifts": "The blank only adds HfO₂ to HfO₂, which should shift nothing, yet its vacuum step lies 0.26 ± 0.05 V from that of the stack with no layer, for an unknown cause. So the zero of these shifts is unsure by about that much, and those from the blank were mostly more negative than the measured ones.", "threshold_shift_of_all_cells_V": {"mean": -0.768, "standard_error": 0.079, "cells": 123, "mean_from_the_stack_with_no_layer": -0.512}, "r2SCAN": {"vacuum_step_hafnia_less_silica_eV": -0.342, "slab_gap_eV": 2.85, "highest_filled_state_shares": {"Si": 0.0, "O": 0.41, "Hf": 0.03, "Ge": 0.01, "Ag": 0.56}, "lowest_empty_state_shares": {"Si": 0.05, "O": 0.46, "Hf": 0.02, "Ge": 0.04, "Ag": 0.43}, "threshold_shift_V": -1.198, "largest_force_left_eV_per_angstrom": 0.118, "dopants": {"Ag": {"effective_coordination_number": 3.26, "oxygen_bond_angstrom": 2.377, "share_of_its_oxygens_on_Si": 0.31, "share_of_its_oxygens_on_Hf": 0.62}, "Ge": {"effective_coordination_number": 3.93, "oxygen_bond_angstrom": 1.757, "share_of_its_oxygens_on_Si": 0.07, "share_of_its_oxygens_on_Hf": 0.79}}, "Si_O_Si_bridges": 46, "oxygens_on_one_Si": 4, "O_O_bonds": 0}, "structure_from_the_learned_potentials": {"cell_angstrom": [10.5, 10.5, 30.0], "elements": "Si O Si O O O O Si Si Si O Si Si O O O O O Si O O O Si Si O O Si O O Si Si O Si O O O O O Si O O Si O O O O O Si Si O O O O Si Si O O O O O O Si Si O O O O Si O Si O O O Hf Hf O Hf Hf O Hf Hf O O O O O O O O O Hf Hf Hf O O O O O O O Hf Hf Hf Hf O O O O Hf O O O Hf O O Hf O O O O O Hf O O O O O Hf O O O O Hf O Hf Hf Hf Hf O O O O O Hf Ge Ag Ge O Ag O O Ge Ag O O Ge Ag O O O O O", "tags": "111110010000110110011101010101100001001110000101001011000001110010111011222111211211211111222111121211121212111112122212112122121112111112111221111111111111111111", "positions_angstrom": [[6.297, 6.825, 9.991], [9.646, 7.932, 13.8], [1.546, 4.328, 10.98], [3.558, 1.348, 12.57], [7.329, 0.237, 10.416], [4.228, 0.771, 6.435], [3.615, 0.023, 8.789], [0.03, 6.75, 10.604], [8.544, 1.323, 6.551], [1.654, 8.799, 7.055], [7.317, 7.693, 6.532], [6.32, 3.353, 6.587], [6.796, 5.33, 12.764], [7.21, 3.085, 10.404], [10.498, 6.438, 8.976], [6.584, 5.928, 11.279], [0.287, 5.263, 11.3], [3.289, 8.769, 6.886], [4.272, 9.977, 7.404], [6.512, 8.397, 10.064], [0.862, 0.765, 12.599], [7.617, 6.467, 13.543], [1.027, 1.058, 6.266], [5.819, 2.983, 9.604], [3.034, 5.487, 8.452], [4.874, 1.91, 10.368], [7.544, 6.204, 7.174], [9.095, 7.209, 11.27], [8.376, 9.32, 8.415], [4.996, 1.183, 11.813], [7.606, 2.676, 11.926], [3.107, 3.1, 7.561], [0.102, 6.146, 7.396], [7.594, 2.522, 6.002], [7.888, 10.376, 6.135], [9.096, 2.094, 11.909], [9.104, 5.886, 6.868], [1.35, 9.315, 8.597], [2.078, 1.563, 11.912], [9.84, 0.171, 10.333], [1.196, 7.731, 11.088], [2.081, 4.222, 8.096], [1.308, 1.248, 7.872], [0.946, 4.78, 7.089], [2.177, 1.953, 5.488], [1.707, 3.118, 12.009], [8.712, 1.345, 8.195], [6.639, 9.478, 11.216], [7.343, 9.203, 7.135], [6.665, 4.953, 6.594], [6.343, 1.769, 12.53], [1.139, 9.95, 6.008], [5.167, 10.06, 11.644], [3.888, 5.468, 9.799], [8.544, 0.18, 9.319], [5.803, 9.532, 7.527], [6.145, 2.661, 8.065], [0.892, 7.412, 6.746], [7.179, 6.339, 8.753], [7.713, 4.011, 12.8], [1.424, 3.711, 9.484], [9.856, 0.662, 11.92], [2.012, 0.276, 8.983], [4.918, 3.121, 5.75], [2.93, 5.205, 11.066], [10.025, 1.533, 5.906], [2.021, 0.964, 10.415], [8.49, 7.626, 12.752], [5.044, 4.377, 9.667], [3.613, 2.255, 6.261], [4.657, 6.876, 9.849], [7.291, 8.714, 12.45], [1.918, 9.724, 22.663], [8.924, 8.052, 23.794], [0.184, 5.616, 22.185], [10.328, 4.047, 18.018], [8.929, 2.718, 21.572], [7.278, 0.524, 19.305], [8.933, 4.626, 22.691], [3.17, 4.157, 19.052], [5.558, 7.706, 19.86], [7.174, 6.807, 23.921], [2.451, 4.609, 17.33], [7.199, 1.134, 21.399], [5.422, 1.66, 23.368], [3.9, 8.922, 20.036], [6.396, 10.253, 17.611], [0.207, 1.264, 17.448], [3.324, 3.786, 14.838], [5.39, 1.3, 19.719], [3.665, 0.324, 23.2], [7.166, 0.324, 23.212], [5.421, 8.06, 23.787], [1.887, 7.467, 17.977], [3.692, 3.698, 21.115], [9.137, 10.241, 12.955], [1.607, 9.852, 19.68], [3.676, 9.246, 24.504], [0.678, 3.419, 15.295], [8.924, 1.656, 23.384], [0.092, 0.692, 19.29], [6.534, 3.735, 17.356], [3.488, 0.405, 19.498], [3.684, 5.619, 22.184], [3.439, 6.079, 20.074], [1.923, 1.66, 23.366], [7.188, 6.491, 20.303], [1.913, 7.153, 21.987], [9.753, 2.691, 16.478], [3.549, 1.194, 21.434], [0.295, 1.237, 21.38], [6.976, 9.063, 20.022], [1.883, 2.71, 21.643], [5.434, 4.633, 22.68], [8.911, 1.806, 19.712], [0.163, 0.322, 23.211], [5.415, 7.152, 21.981], [3.674, 6.805, 23.924], [0.694, 8.955, 15.818], [0.17, 9.242, 24.512], [9.264, 9.692, 19.27], [8.816, 7.76, 19.897], [7.164, 9.245, 24.512], [8.386, 4.376, 16.343], [1.933, 4.63, 22.682], [0.174, 6.801, 23.93], [7.158, 3.646, 21.221], [7.189, 5.616, 22.183], [0.19, 3.777, 21.111], [5.885, 2.675, 15.473], [8.959, 6.868, 18.08], [5.423, 9.725, 22.652], [9.631, 9.708, 14.84], [0.183, 6.852, 20.26], [7.006, 0.668, 15.902], [4.725, 9.218, 16.726], [5.482, 2.591, 21.533], [1.92, 8.056, 23.792], [5.414, 7.681, 17.901], [5.326, 10.34, 15.193], [7.584, 4.555, 18.78], [8.927, 7.149, 21.986], [8.918, 9.72, 22.666], [2.005, 7.817, 19.893], [1.929, 4.531, 15.696], [7.102, 7.175, 16.162], [8.989, 5.124, 17.911], [1.507, 6.212, 15.28], [1.414, 7.125, 13.218], [7.926, 9.319, 15.642], [3.542, 0.089, 17.545], [1.837, 7.729, 16.256], [3.487, 1.435, 15.611], [5.348, 4.904, 13.347], [7.572, 1.942, 17.476], [5.052, 4.164, 14.913], [3.182, 8.619, 10.901], [4.888, 3.65, 18.503], [2.223, 2.258, 19.502], [5.651, 5.208, 16.159], [3.4, 8.167, 15.67], [8.94, 1.213, 15.249]]}, "structure_after_r2SCAN": {"cell_angstrom": [10.5, 10.5, 30.0], "elements": "Si O Si O O O O Si Si Si O Si Si O O O O O Si O O O Si Si O O Si O O Si Si O Si O O O O O Si O O Si O O O O O Si Si O O O O Si Si O O O O O O Si Si O O O O Si O Si O O O Hf Hf O Hf Hf O Hf Hf O O O O O O O O O Hf Hf Hf O O O O O O O Hf Hf Hf Hf O O O O Hf O O O Hf O O Hf O O O O O Hf O O O O O Hf O O O O Hf O Hf Hf Hf Hf O O O O O Hf Ge Ag Ge O Ag O O Ge Ag O O Ge Ag O O O O O", "tags": "111110010000110110011101010101100001001110000101001011000001110010111011222111211211211111222111121211121212111112122212112122121112111112111221111111111111111111", "positions_angstrom": [[6.307, 6.849, 10.001], [9.735, 8.414, 13.714], [1.544, 4.328, 10.986], [3.525, 1.367, 12.549], [7.273, 0.292, 10.34], [4.228, 0.771, 6.435], [3.615, 0.023, 8.789], [0.135, 6.789, 10.589], [8.544, 1.323, 6.551], [1.654, 8.799, 7.055], [7.317, 7.693, 6.532], [6.32, 3.353, 6.587], [6.945, 5.52, 12.823], [7.182, 3.19, 10.393], [10.498, 6.438, 8.976], [6.679, 6.015, 11.305], [0.316, 5.305, 11.302], [3.289, 8.769, 6.886], [4.272, 9.977, 7.404], [6.484, 8.431, 10.055], [0.78, 0.781, 12.6], [7.958, 6.571, 13.488], [1.027, 1.058, 6.266], [5.806, 3.013, 9.596], [3.034, 5.487, 8.452], [4.858, 1.944, 10.364], [7.544, 6.204, 7.174], [9.259, 7.387, 11.24], [8.376, 9.32, 8.415], [4.986, 1.242, 11.826], [7.599, 2.795, 11.906], [3.107, 3.1, 7.561], [0.102, 6.146, 7.396], [7.594, 2.522, 6.002], [7.888, 10.376, 6.135], [9.127, 2.302, 11.735], [9.104, 5.886, 6.868], [1.35, 9.315, 8.597], [2.03, 1.55, 11.916], [9.773, 0.156, 10.405], [1.38, 7.694, 11.022], [2.081, 4.222, 8.096], [1.308, 1.248, 7.872], [0.946, 4.78, 7.089], [2.177, 1.953, 5.488], [1.655, 3.105, 12.005], [8.712, 1.345, 8.195], [6.644, 9.534, 11.184], [7.343, 9.203, 7.135], [6.665, 4.953, 6.594], [6.335, 1.87, 12.504], [1.139, 9.95, 6.008], [5.186, 10.112, 11.674], [3.886, 5.482, 9.804], [8.544, 0.18, 9.319], [5.803, 9.532, 7.527], [6.145, 2.661, 8.065], [0.892, 7.412, 6.746], [7.179, 6.339, 8.753], [7.661, 4.082, 12.851], [1.423, 3.714, 9.483], [9.759, 0.818, 11.935], [2.012, 0.276, 8.983], [4.918, 3.121, 5.75], [2.954, 5.158, 11.071], [10.025, 1.533, 5.906], [1.981, 0.935, 10.424], [8.657, 7.824, 12.71], [5.052, 4.413, 9.624], [3.613, 2.255, 6.261], [4.664, 6.879, 9.895], [7.382, 8.808, 12.388], [1.702, 10.339, 22.783], [8.708, 8.668, 23.914], [-0.031, 6.231, 22.305], [10.384, 4.685, 17.993], [8.704, 3.332, 21.691], [7.069, 1.073, 19.438], [8.718, 5.242, 22.811], [3.113, 4.756, 19.189], [5.32, 8.285, 19.992], [6.959, 7.423, 24.042], [2.566, 5.1, 17.378], [6.958, 1.739, 21.519], [5.206, 2.276, 23.488], [3.684, 9.518, 20.179], [6.254, 10.779, 17.703], [0.088, 1.862, 17.649], [3.319, 4.412, 14.858], [5.18, 1.842, 19.806], [3.449, 0.94, 23.321], [6.95, 0.94, 23.332], [5.206, 8.676, 23.907], [1.72, 7.982, 18.099], [3.483, 4.318, 21.27], [8.848, 10.711, 13.053], [1.392, 10.417, 19.803], [3.461, 9.862, 24.624], [0.712, 3.852, 15.404], [8.709, 2.272, 23.504], [-0.146, 1.225, 19.454], [6.505, 4.276, 17.592], [3.276, 1.002, 19.621], [3.469, 6.234, 22.304], [3.271, 6.694, 20.197], [1.708, 2.276, 23.486], [6.962, 7.055, 20.389], [1.697, 7.769, 22.107], [9.711, 3.219, 16.56], [3.354, 1.803, 21.556], [0.111, 1.829, 21.49], [6.756, 9.63, 20.148], [1.676, 3.326, 21.758], [5.219, 5.248, 22.801], [8.697, 2.356, 19.866], [-0.052, 0.938, 23.331], [5.199, 7.768, 22.101], [3.458, 7.421, 24.044], [0.441, 9.391, 15.975], [-0.046, 9.858, 24.632], [9.038, 10.239, 19.378], [8.591, 8.303, 19.994], [6.948, 9.861, 24.632], [8.311, 4.871, 16.461], [1.718, 5.246, 22.802], [-0.041, 7.417, 24.05], [6.941, 4.252, 21.363], [6.974, 6.232, 22.303], [-0.031, 4.374, 21.24], [5.818, 3.219, 15.668], [8.805, 7.428, 18.162], [5.208, 10.341, 22.772], [9.443, 10.133, 14.898], [-0.03, 7.428, 20.379], [6.893, 1.196, 16.031], [4.542, 9.805, 16.823], [5.267, 3.194, 21.649], [1.705, 8.671, 23.912], [5.167, 8.28, 18.033], [5.196, 10.919, 15.297], [7.687, 5.035, 18.955], [8.712, 7.765, 22.106], [8.702, 10.335, 22.786], [1.808, 8.403, 20.013], [1.91, 5.034, 15.798], [6.919, 7.733, 16.388], [8.985, 5.689, 17.98], [1.411, 6.7, 15.4], [1.427, 7.447, 13.245], [7.745, 9.771, 15.694], [3.387, 0.67, 17.668], [1.662, 8.236, 16.38], [3.429, 2.053, 15.729], [5.505, 5.389, 13.538], [7.45, 2.454, 17.619], [5.05, 4.723, 15.087], [3.293, 8.696, 11.158], [4.909, 4.311, 18.83], [2.121, 2.888, 19.618], [5.6, 5.746, 16.378], [3.187, 8.779, 15.769], [8.875, 1.655, 15.41]]}, "run_times": ["melt and quench of 2 cells with the learned potential PET-MAD, 64 runs (162 atoms): 2,078 to 6,622 s each on 4 vCPUs (AMD EPYC, Intel Xeon).", "r²SCAN relaxation, 127 runs (162 atoms): 109 to 910 s each on 16 vCPUs (AMD EPYC, Intel Xeon).", "HSE06 single point, 3 runs (162 atoms): 580 to 706 s each on 16 vCPUs (AMD EPYC)."]}